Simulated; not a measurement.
{"formula": "LaNiIrSnP", "space_group": "P4/nmm", "property": "orbital make-up of the electronic states", "method": {"name": "r²SCAN, with Löwdin's projections of the states", "program": "our DFT code", "known_error": "In our tests on 61 crystals, our DFT code and VASP agreed within 0.05 eV on a centre and 1 point on a share nine times in ten, but another choice of orbitals often changes a share by 10 to 60% of itself, and typically moves a centre by 0.1 eV, or by 0.3 for an early metal's d and 0.7 for a metal's p."}, "notes": ["Our DFT code projects the states on free atoms' orbitals, made orthogonal by Löwdin's method, and our own script averages over energy, so counts and shares are approximate.", "A shell's centre is the mean energy of the middle 80% of its filled states, over all its element's atoms, and its marks are the means around their 10% and 90% points. Its count includes its share of the bonds, so a formally empty shell has one too.", "Energies are from the Fermi level, and states are counted down to −12 eV, or −17 for La 5d, Sn 5s, Sn 5p and P 3p. A shell may have gaps between its marks, so its centre is a mean and needn't be a level. Weight in a distant band can pull a mark far out, and the centre too.", "Densities of states are of both spins, and are converged to about 5%, except beside narrow peaks and in dips. Those at the Fermi level are averaged over about 0.1 eV, so beside a steep edge they take in its tail.", "The rest of the states lies in shells that aren't named, such as most elements' outer s, or in no orbital, as between the atoms. Most metals' empty p shells aren't projected on, so their neighbours' counts and shares take in part of that weight.", "The d shell of La is wide enough to take in part of the neighbours' states, so its weight in the filled states and at the Fermi level can be too high.", "The f shell of La is empty in the free atom, so its count is mixed in from other states, and its weight in the filled states and at the Fermi level depends much on the projection.", "These states are calculated without spin–orbit coupling, which would split Ir 5d and Sn 5p."], "values": {"filled_shells": {"La 5d": {"electrons_per_atom": 2.4, "centre_eV": -3.02, "lower_mark_eV": null, "upper_mark_eV": -0.4}, "La 4f": {"electrons_per_atom": 0.2, "centre_eV": -2.11, "lower_mark_eV": -5.4, "upper_mark_eV": -0.3}, "Ni 3d": {"electrons_per_atom": 8.9, "centre_eV": -2.07, "lower_mark_eV": -3.4, "upper_mark_eV": -1.1}, "Ir 5d": {"electrons_per_atom": 7.8, "centre_eV": -3.61, "lower_mark_eV": -6.1, "upper_mark_eV": -1.5}, "Sn 5s": {"electrons_per_atom": 1.3, "centre_eV": -8.14, "lower_mark_eV": -11.0, "upper_mark_eV": -3.3}, "Sn 5p": {"electrons_per_atom": 2.9, "centre_eV": -3.78, "lower_mark_eV": null, "upper_mark_eV": -0.9}, "P 3p": {"electrons_per_atom": 3.5, "centre_eV": -5.15, "lower_mark_eV": -7.0, "upper_mark_eV": -1.6}}, "states_at_the_fermi_level_per_eV_per_atom": 0.37, "mean_states_per_eV_per_atom_in_ranges_from_the_fermi_level": {"−1.5 to 0 eV": 0.6, "−0.3 to 0 eV": 0.39, "0 to 0.3 eV": 0.31, "0 to 1.5 eV": 0.4}, "shares_at_the_fermi_level_percent": {"La 5d": 30, "Ni 3d": 19, "Ir 5d": 15, "P 3p": 11, "Sn 5p": 10, "La 4f": 4, "Sn 5s": 4, "the rest": 7}, "states_at_the_fermi_level_per_eV_per_atom_of_its_element": {"La 5d": 0.56, "La 4f": 0.082, "Ni 3d": 0.36, "Ir 5d": 0.29, "Sn 5s": 0.067, "Sn 5p": 0.18, "P 3p": 0.21}}, "structure": {"origin_choice": 2, "cell": {"a": 4.134, "c": 10.506}, "sites": [["La", "2c", 0.25, 0.25, 0.2362], ["Ni", "2c", 0.25, 0.25, 0.6589], ["Ir", "2a", 0.75, 0.25, 0], ["Sn", "2b", 0.75, 0.25, 0.5], ["P", "2c", 0.25, 0.25, 0.8694]], "relaxed_in": "r²SCAN", "starting_structure": "a calculated one from the Open Quantum Materials Database"}, "ground_state": {"method": "r²SCAN", "program": "our DFT code", "energy_above_hull_meV_per_atom": 39, "magnetic_order": "none"}, "notes_on_the_results": {"notes": ["Part of La 5d lies far down, among the s bands, which pull its lower mark down to −8.6 eV, so that isn't given as a value.", "Part of Sn 5p lies far down, among the s bands, which pull its lower mark down to −8.6 eV, so that isn't given as a value.", "Within 1.5 eV of the Fermi level the density of states, per eV and atom and averaged over about 0.1 eV, is highest (0.98) at −1.25 eV. Within 1.5 eV of the Fermi level it is lowest (0.086) at +1.45 eV."]}, "run_times": {"this_property": ["Our DFT code, r²SCAN single point with density of states (10 atoms, 324 k-points, 1,792-point k-mesh for the density of states): 21 s on 16 vCPUs (AMD EPYC)."]}}